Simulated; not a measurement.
{"formula": "K4Ru2OCl10", "space_group": "I4/mmm", "property": "point defect", "of": {"defect": "S on O's site"}, "method": {"name": "r²SCAN+rVV10 supercell at one k-point, searched from several starting structures in PBEsol, corrected for its size, and set against HSE06's band edges", "program": "VASP 6.6.1, with our DFT code for the band edges and the permittivity, and pydefect 0.10.1 for the correction"}, "notes": ["Charges from +2 to −2 were calculated, in a supercell of 51 atoms whose images lie 9.8 Å apart. There, at one mean-value k-point, away from Γ, VASP relaxed eleven defect structures with PBEsol, and then, with r²SCAN+rVV10, the best at each charge that the defect held. A relaxation stops, often at its first step in the second functional, once it is predicted to gain under 4 meV more in the first or 8 meV in the second, and that gain is counted. One that runs out of steps may have up to 50 meV left. The size correction (after Kumagai and Oba) uses a static permittivity of 6.5 to 8.0 by axis.", "An electron that might trap itself beside it wasn't sought. Only the nearest neighbours are listed, so longer bonds may be left out."], "caution": "Some of these results are doubtful; see the notes after them.", "structure": {"cell": {"a": 7.055, "c": 16.827}, "sites": [["K", "4c", 0, 0.5, 0], ["K", "4d", 0, 0.5, 0.25], ["Ru", "4e", 0, 0, 0.1059], ["O", "2a", 0, 0, 0], ["Cl", "4e", 0, 0, 0.2436], ["Cl", "16m", 0.2381, 0.2381, 0.114]], "relaxed_in": "r²SCAN+rVV10", "starting_structure": "a calculated one from the Materials Project"}, "values": {"stable_charges": null, "transition_levels": null, "formation_energy_with_fermi_level_at_valence_band_top_eV": null, "formation_energy_with_fermi_level_in_mid_gap_eV": null}, "ground_state": {"method": "r²SCAN+rVV10", "program": "our DFT code", "energy_above_hull_meV_per_atom": 0, "magnetic_order": "none"}, "notes_on_the_results": {"notes": ["The band edges are HSE06's, by our DFT code, 1.6 eV apart. Aligned by the mean electrostatic potential, HSE06's valence-band top lies 0.77 eV below r²SCAN+rVV10's, and its conduction-band bottom 0.08 eV above r²SCAN+rVV10's, whose gap is 0.72 eV with the supercell's settings. Unless it is said below, a deep level stays put while those edges move, so its depth changes by that edge's shift.", "The defect's levels aren't settled, since at a charge of −2 a run didn't finish or didn't settle.", "The study goes on without counting those runs of the defect, so none of the numbers below is settled. That leaves no calculated state at a charge of −2, though one there may be stable. It may lie far lower, so any formation energy below may be far too high, and any charge beyond those that were calculated is a guess. As the Fermi level rises through the gap, the defect's charge goes from +1 to 0. (+1/0) lies 0.24 eV above the valence-band top and 1.33 eV below the conduction-band bottom: its hole traps itself on a single Ru (one with 5 Cl and 1 O neighbours). That comes from the closed shell's own orbital, counted from the band edge, which avoids the self-interaction that spreads such a carrier. This level moves with that edge, so HSE06's shift is no part of its depth. This study doesn't try the perfect crystal, which may trap a hole as deeply by itself.", "At a charge of 0, it has 2 Ru at 2.03 Å, where O had 2 Ru at 1.78 Å. At a charge of +1 the defect has the trapped hole. 70% of its orbital is on one Ru, with 6% on one Cl nearby. The Ru's bond to O, of 1.78 Å, lengthens by 0.05 Å, and its 5 bonds to Cl, of 2.31 to 2.38 Å, shorten by 0.03 Å. Farther out, four K at 4.26 Å move most, by 0.11 to 0.14 Å.", "Formation energy, not settled: 1.38 eV with the Fermi level in mid-gap (1.14 eV at the valence-band top and 1.38 eV at the conduction-band bottom), with chemical potentials, counted from the elements at 0 K, of −1.07 eV for S and −1.82 eV for O, in equilibrium with solid KCl from the Materials Project, solid RuO₂ from the Materials Project, solid RuS₂ from the Materials Project and solid K₃Ru₂Cl₉ (structure by analogy). By these energies the crystal can't form from Cl₂ and O₂ at 1000 K and 1 bar (−1.20 eV for Cl and −1.10 eV for O), so the growth that needs the least of those gases is taken, whether or not it is the best.", "At a charge of +1 the defect can capture an electron from the conduction-band bottom, which frees 1.33 eV. Its luminescence isn't settled, since its levels aren't, so these numbers are only for information. The atoms then move, by 2.1 amu^½ Å in mass-weighted distance, and give 0.25 eV to phonons, so the emission peaks at 1.08 eV. Of that relaxation, 0.08 eV is the correction for the cell's size, mostly for the ions' polarisation beyond it. The motion and its forces are only those within the cell. By the forces that set off that motion, the phonons' mean energy is 55 meV, and so the Huang–Rhys factor is 4.5. That makes the band 0.28 eV wide at half its height in the cold, and 0.31 eV at 300 K. The two states' parabolas cross 1.2 eV up, which is the classical barrier to capture without light. Any error in HSE06's gap passes into these energies.", "At a charge of −2 at least one starting structure didn't settle, or rearranged the whole cell, and is left out.", "The remaining notes are on the crystal's structure and ground state.", "At its size, the gap in r²SCAN+rVV10 is typically 20 to 40% too narrow, by our tests, and can be under half the real one."], "on_the_method": {"known_error": "This sort of defect wasn't checked systematically, but donors' levels deeper than 0.1 eV were 0.4 eV from measured ones on average, and anion vacancies' 0.6 eV; formation energies were 0.5 eV off for Schottky and Frenkel pairs, nearly all in halides, and a like calculation of neutral oxygen vacancies was 0.8 eV off."}}, "run_times": {"this_property": ["Our DFT code, r²SCAN single point, 2 runs (17 atoms): 10 s (32 k-points) and 21 s (147 k-points) on 4 vCPUs (AMD EPYC).", "Our DFT code, r²SCAN single point with band energies (17 atoms, 75 k-points, bands at 36 k-points): 9 s on 16 vCPUs (AMD EPYC).", "Our DFT code, r²SCAN single point with band energies (17 atoms, 75 k-points, bands at 14 k-points): 19 s on 4 vCPUs (AMD EPYC).", "Our DFT code, HSE06 single point with band energies (17 atoms, 32 k-points, bands at 1 k-point): 99 s on 16 vCPUs (AMD EPYC).", "Our DFT code, r²SCAN single point with band energies (17 atoms, 75 k-points, bands at 4 k-points): 17 s on 4 vCPUs (Intel Xeon).", "Our DFT code, r²SCAN DFPT Γ-point phonons, permittivity and Born charges with their ground state (17 atoms, 147 k-points, further k-points of its own for the field's response): 84 s on 16 vCPUs (AMD EPYC).", "pydefect, finite-size charge corrections, 16 runs: 2 to 5 s each on 4 vCPUs (AMD EPYC), summing to 51 s.", "Its runs, timed or not, include those on the perfect crystal, and any on an element, but not those behind its hull of competing phases."]}}